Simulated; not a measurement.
{"formula": "BaLa3", "space_group": "P4/mmm", "property": "Bader charges", "method": {"name": "r²SCAN, with Bader's analysis of the density", "program": "our DFT code", "known_error": "In our tests on over 100 crystals, our DFT code's and VASP's mean charges of an element differed by 0.01 e in the median, and by about 0.3 e at most, in perchlorates, where our DFT code's match a calculation with all the electrons."}, "notes": ["Sites are numbered by element in the order of the structure's list, and are given only where an element's atoms differ by 0.05 e or more.", "A Bader charge is not an oxidation state: in a salt it's usually smaller, and in an alloy it also counts how the atoms share the space.", "Our own script averages the atoms' charges, and gives any maximum of the density on a bond between two like atoms of a non-metal or metalloid to those atoms."], "caution": "Some of these results are doubtful; see the notes after them.", "structure": {"cell": {"a": 3.831, "c": 11.947}, "sites": [["Ba", "1a", 0, 0, 0], ["La", "1b", 0, 0, 0.5], ["La", "2h", 0.5, 0.5, 0.2887]], "relaxed_in": "r²SCAN", "starting_structure": "a calculated one from the Alexandria database"}, "values": {"mean_charges_e": null}, "ground_state": {"method": "r²SCAN", "program": "our DFT code", "energy_above_hull_meV_per_atom": 64, "magnetic_order": "antiferromagnetic"}, "notes_on_the_results": {"notes": ["A run for this analysis departs from the ground state's: the energy differs by over 25 meV per atom and a moment differs by 0.44 μB. So one of the two isn't converged, or they are in different states. For that reason its figures, which follow, don't count as the crystal's values.", "Bader charges, in e, as each element's mean: Ba +0.45 and La −0.15.", "Where an element's atoms differ, their charges by site are: La1 −0.05 and La2 −0.20.", "The atoms' regions have mean volumes, in Å³, of: Ba 43.0 and La 44.1.", "The remaining notes are on the crystal's structure and ground state.", "DFT often gives a metal weak moments that the real one lacks, so this one's may not be real."]}, "run_times": {"this_property": ["Our DFT code, r²SCAN single point with Bader charges, 2 runs (4 atoms, 1,152 k-points, spin-polarised): 7.7 to 8.8 min each on 4 vCPUs (Intel Xeon)."]}}